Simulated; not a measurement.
{"formula": "Hf2Ta5Fe6", "space_group": "R-3m", "property": "electric field gradients and quadrupole couplings", "method": {"name": "r²SCAN", "program": "dft", "known_error": "In our tests on 74 crystals, none a known magnet or with a U, 83 quadrupole couplings lay typically 10% from the measured ones, but small ones can be far off, and in four salts with nearly degenerate d orbitals Fe's Mössbauer splittings were mostly 1.6 to 3 times too large."}, "notes": ["The gradients are for atoms at rest. Vzz is the tensor's principal value of largest size. A coupling is the size of eQVzz/h, for the isotope's tabulated quadrupole moment Q (Stone, IAEA, INDC(NDS)-0833, 2021). A site's number counts its element's sites in the structure's order.", "Spin–orbit coupling is left out, which can move the gradients at and beside Hf and Ta. In our tests it moved some heavy elements' by next to nothing, and Bi's in Bi₂Se₃ by over half.", "The gradients are those of the magnetic state, whose order, uneven filling of the orbitals or slight distortion can give a site a gradient or an asymmetry that the structure's symmetry forbids. Where it makes a site's atoms differ, the largest is given. An NQR line leaves out the hyperfine field of that order, which would split it.", "The remaining notes are on the crystal's structure and ground state.", "r²SCAN puts the magnetic metals Cr, Fe and Co too low in energy beside many of their compounds, so one that has been made can seem unstable, most of all where that element is among its competing phases.", "r²SCAN can give a metal moments that are too large, or that the real one lacks, and can choose the wrong order."], "caution": "Some of these results are doubtful; see the notes after them.", "structure": {"cell": {"a": 4.979, "c": 27.676}, "sites": [["Hf", "6c", 0, 0, 0.3519], ["Ta", "3a", 0, 0, 0], ["Ta", "6c", 0, 0, 0.1672], ["Ta", "6c", 0, 0, 0.4543], ["Fe", "18h", 0.164, 0.836, 0.7445]], "relaxed_in": "r²SCAN", "starting_structure": "a calculated one, made by putting other elements into a structure from the Materials Project or the Crystallography Open Database and relaxing it with the learned potential PET-OMat"}, "values": {"sites": {"Hf": {"Vzz_1e21_V_per_m2": 0.35, "asymmetry": 0.0, "Vzz_axis": "along c (towards a neighbouring Ta)", "isotope": "177Hf", "quadrupole_coupling_size_MHz": 28.7, "highest_NQR_line_MHz": 6.15}, "Ta1": {"Vzz_1e21_V_per_m2": -18.8, "asymmetry": 0.0, "isotope": "181Ta", "quadrupole_coupling_size_MHz": 1438, "highest_NQR_line_MHz": 308}, "Ta2": {"Vzz_1e21_V_per_m2": -8.3, "asymmetry": 0.0, "isotope": "181Ta", "quadrupole_coupling_size_MHz": 636, "highest_NQR_line_MHz": 136}, "Ta3": {"Vzz_1e21_V_per_m2": 22.3, "asymmetry": 0.0, "isotope": "181Ta", "quadrupole_coupling_size_MHz": 1706, "highest_NQR_line_MHz": 366}, "Fe": {"Vzz_1e21_V_per_m2": -2.46, "asymmetry": 0.03}}}, "ground_state": {"method": "r²SCAN", "program": "dft", "energy_above_hull_meV_per_atom": 55, "magnetic_order": "antiferromagnetic"}, "notes_on_the_results": {"notes": ["At Ta1, Ta2, Ta3 and Fe, a coarser mesh of k-points may change the gradient by up to a quarter, or by 0.04 × 10²¹ V/m² where it is small."]}, "run_times": {"this_property": ["r²SCAN single point with electric field gradients, 2 runs (26 atoms, spin-polarised): 40 s (169 k-points) and 60 s (289 k-points) on 16 vCPUs (AMD EPYC)."]}}